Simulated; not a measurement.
{"formula": "Ba3CaNb2O9", "space_group": "P-3m1", "property": "lattice thermal conductivity", "of": {"temperature_K": 300}, "method": {"name": "harmonic phonons by finite displacements in r²SCAN", "program": "Our DFT code for the forces and phonopy 4.13 for the interpolation, with our own scripts for the force constants and sums", "known_error": "In our tests of r²SCAN, 11 of 136 crystals with a measured structure had an imaginary mode, and in 7 crystals whose lowest mode was at 20i to 73i cm⁻¹, VASP's lay within 9 cm⁻¹ of it."}, "notes": ["The remaining notes are on the crystal's structure and ground state.", "In a wide-gap oxide of Ti, V, Nb, Ta, Mo or W, the gap in r²SCAN is typically 0 to 15% below the measured edge of absorption, by our tests."], "caution": "Some of these results are doubtful; see the notes after them.", "values": {"conductivity_W_per_m_K": null}, "structure": {"cell": {"a": 5.913, "c": 7.303}, "sites": [["Ba", "1a", 0, 0, 0], ["Ba", "2d", "1/3", "2/3", 0.3271], ["Ca", "1b", 0, 0, 0.5], ["Nb", "2d", "1/3", "2/3", 0.8295], ["O", "3e", 0.5, 0, 0], ["O", "6i", 0.177, 0.823, 0.6867]], "relaxed_in": "r²SCAN", "starting_structure": "a calculated one from the Materials Project"}, "ground_state": {"method": "r²SCAN", "program": "our DFT code", "energy_above_hull_meV_per_atom": 0, "magnetic_order": "none"}, "notes_on_the_results": {"notes": ["No conductivity was calculated, since the Boltzmann equation needs every phonon to be real.", "There are imaginary modes at 1 of the 4 wavevectors that were calculated. The lowest calculated mode is 56i cm⁻¹ at A. It has 100% of its kinetic energy on O, and moves the atoms mostly perpendicular to c. O moves furthest. So the crystal would distort at 0 K, unless zero-point motion prevents it. Heat can make such a structure stable, which harmonic phonons can't show."]}, "run_times": {"this_property": ["Our DFT code, r²SCAN single point (15 atoms, 144 k-points): 18 s on 4 vCPUs (AMD EPYC).", "Our DFT code, r²SCAN single point, 52 runs: from 11 s (15 atoms, 144 k-points) to 29 s (30 atoms, 72 k-points) on 16 vCPUs (AMD EPYC), summing to 18 min.", "Our DFT code, r²SCAN DFPT permittivity and Born charges with their ground state (15 atoms, 4×4×4 k-mesh, further k-points of its own for the field's response): 19 s on 16 vCPUs (AMD EPYC).", "phonopy, phonon spectrum and thermal properties from given force constants (15 atoms): 4 s on 4 vCPUs (AMD EPYC).", "phonopy, phonon density of states from given force constants (15 atoms): 2 s on 4 vCPUs (AMD EPYC).", "Together these used 4.8 vCPU-hours."]}}